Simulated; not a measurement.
{"formula": "Mg3NpZr2N6", "space_group": "C2/m", "property": "refractive index and optical absorption", "method": {"name": "r²SCAN by independent particles, moved to HSE06's gap, without excitons, local fields, phonons or spin–orbit coupling", "program": "dft", "known_error": "In our test on PbTe, whose gap spin–orbit coupling nearly closes, this method falsely made it a solar cell of 28% efficiency."}, "notes": ["Spin–orbit coupling, which is left out, splits a partly filled f shell, and may change the gap and this spectrum markedly.", "The onsets share the error of HSE06's gap. We have no test on such magnets, and in our tests on four magnetic dioxides of actinides HSE06 missed the measured gap by 0.3 eV on average.", "The remaining notes are on the crystal's structure and ground state.", "A partly filled 5f shell has several states in r²SCAN, and a calculation can end in one that is up to 0.1 eV per atom above the lowest, with another gap and another ranking of the magnetic orders.", "The ground state's moments on neptunium are the spins alone, without the orbital moments that spin–orbit coupling brings. The real moments on neptunium, and their order, may be quite different, or they may vanish.", "r²SCAN puts the filled 5f levels of neptunium too high and the empty ones too low, so the real gap may be much wider than r²SCAN's.", "The ground state's two gaps alone don't show whether spin–orbit coupling has inverted the bands.", "With spin–orbit coupling a gap in r²SCAN is usually too narrow, unless the bands are inverted, so it needn't be nearer the real one than the gap without.", "r²SCAN can choose the wrong magnetic order, or give one to a crystal that really has none."], "caution": "Some of these results are doubtful; see the notes after them.", "structure": {"cell": {"a": 14.108, "b": 3.264, "c": 6.403, "beta": 101.03}, "sites": [["Mg", "2a", 0, 0, 0], ["Mg", "4i", 0.3284, 0, 0.6653], ["Np", "2c", 0, 0, 0.5], ["Zr", "4i", 0.3313, 0, 0.1596], ["N", "4i", 0.1673, 0, 0.5965], ["N", "4i", 0.1712, 0, 0.08], ["N", "4i", 0.4934, 0, 0.2429]], "relaxed_in": "r²SCAN", "starting_structure": "a calculated one from the Alexandria database"}, "values": {"refractive_index_at_long_wavelengths": 2.93, "electronic_permittivity": 8.6, "refractive_index_at_589_nm": 2.76, "refractive_index_at_589_nm_by_polarisation": {"along b": 2.73, "at 37° from c": 2.72, "at 48° from a": 3.07}, "birefringence_at_long_wavelengths": 0.573, "birefringence_at_589_nm": 0.353, "abbe_number": null, "onset_of_direct_absorption_at_1_per_μm_eV": 1.27, "onset_above_band_gap_eV": 0.13, "onset_of_direct_absorption_at_10_per_μm_eV": 1.8, "direct_absorption_at_589_nm_per_μm": 18, "efficiency_of_an_ideal_solar_cell_0.5_μm_thick_by_direct_absorption_percent": 28.1}, "ground_state": {"method": "r²SCAN", "program": "dft", "energy_above_hull_meV_per_atom": 48, "magnetic_order": "antiferromagnetic"}, "notes_on_the_results": {"notes": ["Spin–orbit coupling takes much of r²SCAN's gap, so this spectrum, which lacks it, may be far from the real one.", "Every transition is moved up by 0.87 eV, which makes the least direct gap 1.25 eV, as in HSE06. The band gap in HSE06 is 1.15 eV, and without phonons nothing is absorbed between the two.", "The transition across r²SCAN's least direct gap is weak: its Kane energy 2|p|²/m is 0.10 eV, as a mean over polarisations. The first transition at that point whose mean Kane energy is 1 eV or more lies 2.20 eV higher.", "Some polarisation reaches 1 per μm at 1.25 eV, and at 1.46 eV all of them do, a spread of 0.22 eV. The first polarisation lies along b and the last at 18° from a, 90° apart.", "Up to 8 eV, the mean ε₂, smoothed by 0.1 eV, has peaks of 5.6 at 2.0 eV and 7.1 at 4.2 eV.", "Light of 589 nm lies above the direct gap, so the index there is the real part of a complex one, which we haven't tested and which can change fast with the wavelength. The mean index doesn't rise from 656 nm to 486, where it is 3.36 and 2.65, so it has no Abbe number.", "Sunlight (AM1.5G) offers 42.5 mA/cm² above the band gap of 1.15 eV, of which a film 500 nm thick on a mirror, with no reflection at its front, absorbs 35.9 by direct transitions. With only the radiative loss of a perfect absorber with that gap, a film's efficiency would be 28.1%. That is as uncertain as the absorption near the edge.", "The shift exceeds the gap that it corrects, so the strength of the absorption near the edge is uncertain. Where that absorption is strong, the index is uncertain too, even at long wavelengths. In a magnet one shift for all transitions is crude, and those within an ion's own shell, which colour many such crystals, are missing. With Np, spin–orbit coupling could lower the edge by anything from almost nothing to about 1.2 eV, and no value from this spectrum is corrected for that. If p, d or f levels of Np form a band edge, spin–orbit coupling mixes them, which can brighten a weak or forbidden transition, though not one that parity forbids, and can shrink the spread between polarisations. r²SCAN misplaces the f levels of Np, so the transitions from or to them are unreliable."]}, "run_times": {"this_property": ["HSE06 single point with band energies (24 atoms, 30 k-points, bands at 8 k-points, spin-polarised): 61 min on 16 vCPUs (Intel Xeon).", "PBEsol+U single point, 2 runs (24 atoms, 15 k-points, spin-polarised): 29 to 37 s each on 4 vCPUs (Intel Xeon).", "PBEsol+U single point (24 atoms, 15 k-points, spin-polarised): 53 s on 16 vCPUs (Intel Xeon).", "PBEsol+U search for the lowest filling of the orbitals (24 atoms, 15 k-points, spin-polarised, light settings): 5.3 min on 4 vCPUs (Intel Xeon).", "HSE06 single point with band energies, with its SCF unconverged, 2 runs (24 atoms, 30 k-points, bands at 8 k-points, spin-polarised): 4.2 to 6.5 min each on 16 vCPUs.", "r²SCAN single point with independent-particle optics, 2 runs (24 atoms, 144 k-points, spin-polarised): 55 s (1 k-point for the optics, 72 empty bands) and 9.2 min (110 empty bands, k·p interpolation between the k-points) on 16 vCPUs.", "Together these used 22 vCPU-hours."]}}